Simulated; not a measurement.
{"material": "P-3m1 HfTe₂(0001) on Fm-3m PrH₂(111)", "family": "joints between two conductors", "design": {"substrate": "PrH2", "film": "HfTe2", "fit": 1}, "method": "One abrupt interface between two stoichiometric slabs in vacuum, at 0 K, with the film strained to the substrate. Indices are on the axes of each space group's standard setting. Each crystal was relaxed beforehand in r²SCAN+rVV10 in VASP. The learned potential PET-MAD ranked its faces and endings, and with D3 chose the arrangement, and but for magnetic metals and some other magnets set the film's thinning and inner displacements and each slab's far face, which DFT holds as they are. r²SCAN+rVV10 in our DFT code (PAW, 480 eV, dipole correction) relaxed up to 6 Å on each side of the interface, and the same atoms of each slab alone, for up to three pairs of endings. The values are those of the pair with the highest work of separation less the cost of its two cuts, which is the potential's less what the bare slabs gain in DFT.", "check_against_measurements": {"summary": "The works were compared with published values for 30 pairs. The 6 pairs of solid elements, whose values rest on estimated surface energies, were 0.27 J/m² off (root mean square), but the 24 of a metal on a carbide, nitride or boride, mostly measured as liquid drops and then raised by 28% (the median by which the solid metals' calculated surface energies exceed their liquids' measured surface tensions), were 1.3 J/m² too high on average, and their differences hardly beat predicting none (1.15 against 1.26 J/m²). The work functions of 41 faces, nearly all of elements, were 0.31 eV off, and 0.11 eV too low on average. Works between other compounds, and the distance, are unchecked. About a fifth of the library was added after this comparison: most of its magnets, ordered alloys and semimetals, every crystal of over 24 atoms, and those with Pr, Nd or a noble gas.", "properties": {"work of separation": {"bar": "missed, with an error in a change of 1.18 J/m², against a bar of 0.45 and 1.44 for predicting no change", "least_change_taken_as_resolved": "1.45 J/m²"}, "contact potential": {"bar": "missed, with an error in a change of 0.41 eV, against a bar of 0.30 and 0.82 for predicting no change", "least_change_taken_as_resolved": "0.45 eV"}}}, "warnings": ["The 4f electrons of Pr are held in the core, as for a trivalent atom, by pslibrary's PAW files with an added f projector that was set by agreement with VASP.", "Nothing tests how far the two crystals would react in time, or whether this interface could be grown. Other faces, endings or oxygen contents can give very different values."], "caution": "Some of these results are doubtful; see the notes after them.", "substrate": {"formula": "PrH2", "space_group": "Fm-3m", "lattice_lengths_A": [5.542, 5.542, 5.542], "face": "(111)", "cells_in_the_ending": 1, "outer_planes_before_relaxing": "H, Pr at 0.8 Å, H at 1.6 Å", "on_the_relaxed_bare_face": "each element's outermost atom lies at a depth of 0.0 Å for H and 0.9 Å for Pr", "bare_work_function_eV": 2.88}, "film": {"formula": "HfTe2", "space_group": "P-3m1", "lattice_lengths_A": [3.964, 3.964, 6.768], "face": "(0001)", "cells_in_the_ending": 1, "outer_planes_before_relaxing": "Te, Hf at 1.7 Å", "on_the_relaxed_bare_face": "each element's outermost atom lies at a depth of 0.0 Å for Te and 1.8 Å for Hf", "note": "The lattice lengths are the unstrained crystal's, and the bare levels the strained film's.", "bare_work_function_eV": 4.82}, "fit": "1 cell of HfTe₂(0001) on 1 of PrH₂(111), with [2-1-10] along [10-1], in 13.3 Å² and 18 atoms; the film is strained by −1.1% and −1.1% in the plane and +1.1% along its normal", "values": {"work_of_separation_J_per_m2": 1.54, "shortest_distance_across_A": 3.18, "contact_potential_eV": 1.94}, "standard_errors": {}, "definitions": {"work_of_separation_J_per_m2": "The energy to part the interface into two relaxed slabs, with the film still strained.", "shortest_distance_across_A": "The shortest distance between an atom of the substrate and one of the film.", "contact_potential_eV": "The film's work function less the substrate's, on the bare faces that join."}, "search": ["the learned potential PET-MAD, with D3's dispersion, relaxed 32 placings, and has a work of separation of 1.68 J/m² for this one", "PrH₂ ends, before relaxing and in one cell of its face, in H, Pr at 0.8 Å, H at 1.6 Å", "HfTe₂ ends, before relaxing and in one cell of its face, in Te, Hf at 1.7 Å", "the potential has no spin, and was given La in place of Pr"], "other_endings": [], "bonding": "shortest distance across 3.18 Å (Te–H, the film's atom first); contacts within 1.17 times their covalent radii and 0.7 Å of both atoms' shortest: Te–Pr 22.6 per nm² at 3.33–3.34 Å", "structure": {"cell_A": [[3.918, 0.0, 0.0], [-1.959, 3.393, 0.0], [0.0, 0.0, 38.4]], "symbols": "H Pr H H Pr H H Pr H H Pr H Te Hf Te Te Hf Te", "substrate_atoms": 12, "positions_from_the_learned_potential_A": [[-0.0, 2.26, 7.36], [1.96, 3.39, 8.31], [1.95, 1.13, 9.08], [3.92, 0.0, 10.65], [1.96, 1.13, 11.53], [0.0, 2.26, 12.38], [1.97, 1.13, 13.98], [0.01, 2.26, 14.8], [-1.95, 3.39, 15.74], [0.01, 2.27, 17.24], [0.02, 0.01, 18.19], [1.97, 1.14, 18.31], [2.0, 1.14, 31.04], [-1.92, 3.39, 29.26], [0.04, 2.27, 27.49], [1.98, 1.14, 24.21], [0.02, 0.01, 22.48], [0.02, 2.27, 20.64]], "relaxed_positions_A": [[-0.0, 2.26, 7.36], [1.96, 3.39, 8.31], [1.95, 1.13, 9.08], [3.92, 0.0, 10.65], [1.96, 1.13, 11.53], [0.0, 2.26, 12.38], [1.97, 1.13, 13.95], [0.01, 2.26, 14.74], [-1.95, 3.39, 15.64], [0.02, 2.26, 17.13], [0.02, 0.0, 18.05], [1.98, 1.13, 18.26], [1.98, 1.14, 30.9], [-1.94, 3.39, 29.12], [0.02, 2.27, 27.36], [1.97, 1.14, 24.07], [0.02, 0.01, 22.33], [0.02, 2.27, 20.49]], "largest_force_eV_per_A": 0.025}, "notes_on_the_results": {"warnings": ["HfTe₂ has few states at its Fermi level, which its faces, strain or doping can therefore move, and it's calculated without spin–orbit coupling."]}, "run_times": ["structure search with the learned potential PET-MAD and D3 (18 atoms): 86 s on 16 vCPUs (Intel Xeon).", "r²SCAN+rVV10 relaxation of a slab in our DFT code, 3 runs (6 to 18 atoms): 19 to 34 s each on 16 vCPUs (AMD EPYC).", "r²SCAN+rVV10 single point of a slab in our DFT code, 3 runs (6 to 18 atoms): 21 to 52 s each on 16 vCPUs (AMD EPYC, Intel Xeon)."]}